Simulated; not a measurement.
{"property": "core-level binding energies and their shifts (XPS)", "surface": "bare C54-TiSi₂(001)", "species": "SiMe3Cl (chlorotrimethylsilane), adsorbed whole. Its Cl is bonded to 1 Ti of the surface.", "structure_from": "r²SCAN+rVV10 in our DFT code relaxed it, after a search with a learned potential. It's the lowest structure found in which the adsorbate stays whole, but the search also met a lower product of a reaction. In that functional it lies at -0.84 eV from the clean slab and the free adsorbate.", "series": ["Core levels after adsorption of trimethylsilyl compounds, Me3SiX, on bare C54-TiSi₂(001), changing the group X", "Core levels after adsorption of the methylchlorosilanes on bare C54-TiSi₂(001), changing the number of Cl", "Core levels after adsorption of SiMe3Cl on bare silicides and aluminides, changing the compound"], "slab": "The slab was cut from the bulk crystal, with 4 atomic layers. The lowest 2 are held at the bulk's places. Here its cell has 32 Ti, 65 Si, 3 C, 9 H and Cl in all, on 1.57 nm², which makes 0.64 of the added species per nm². This four-layer slab takes a slight (2×1) distortion, which is calculated and not a measured one. The clean face is metastable, as a rearranged form of a slab of 96 atoms lies about 1.1 eV lower in r²SCAN+rVV10.", "definition": "A binding energy is the energy that takes one electron out of that atom's core shell, with the other electrons relaxed and the nuclei held, as in the main line of an X-ray photoelectron spectrum (XPS). It counts from the Fermi level. For a shift from a gas, the clean face's work function is added. A shift is this line less the other, so that a positive one is a higher binding energy. Its initial-state part is the change in the depth of the shell's Kohn–Sham level without a hole, and its final-state part is the rest, which is negative where the hole is better screened. Satellites, multiplets and vibrations are left out.", "method": "Plane-wave PAW DFT in VASP 6.6.1, in r²SCAN, RPBE and PBEsol, all on that one structure, with a cutoff of 450 eV, real-space projectors, Gaussian smearing of 0.15 eV, a Γ-centred 3×3 mesh, and the Coulomb kernel cut off across the vacuum. The PAW files are Ti_sv, Si_GW, C, H and Cl_GW. Each energy is the difference of two self-consistent total energies, with and without the hole (ΔSCF). The hole is spherical and has no spin, and the rest of the core is frozen. The runs have no spin. The electron goes to the Fermi level. Our own classical correction, for a charge and its mirror image with the calculated dipole, takes out the repulsion of the hole's periodic images. Charges are Bader's, from critic2, and count the hole's own. They're only a rough guide to a shift, since a hole makes its atom's basin swell, and the border between two atoms of one element moves easily. So a species' gain of Bader electrons overstates what the hole draws from the slab, most of all where its atom is bonded to the surface. A bond here is a distance within about 0.4 Å of the sum of two covalent radii.", "scale": "The calculation gives only differences, so each functional is made to match one measured line of each element, which no shift depends on: Si 2p3/2 at 107.1 eV in SiH4 gas (our estimate from the 107.3 eV that Ozaki et al., 2016 give for Si 2p, which we take for the doublet's centre); Cl 2p3/2 at 207.39 eV in HCl gas (as given by Beach, 1985); C 1s at 290.84 eV in CH4 gas (as given by Wang and Chong, 2025); Ti 2p3/2 at 453.8 eV from the Fermi level in titanium (as given by the X-Ray Data Booklet).", "known_errors": "Our lab check was on faces of metals, clean and with atoms or small molecules. r²SCAN missed 19 measured shifts of the substrate's own top atoms by 0.07 eV on average, or 20% of their mean size (RPBE by 0.06 eV and PBEsol by 0.06 eV), and by 0.1 at most, and had the right sign in 15 of the 15 of 0.2 eV or more. It missed 34 binding energies by 0.20 eV on average, or 0.05% (RPBE by 0.26 eV and PBEsol by 0.27 eV), and by 0.7 at most. In a change of those from one species or surface to another it missed by 0.29 eV, or 23% of the changes' mean size. That met our own marks. It had no case like this one, with such a species on this sort of substrate, so these values' errors may be larger. The scale of Ti is set in a metallic crystal, and carries over to other materials less well. On such scales r²SCAN's binding energies of gases were off from measurements by -0.1 to +0.1 eV for Sn, -1.2 to -0.3 eV for Ti, -1.1 to -0.3 eV for Cr, +0.3 to +0.4 eV for Fe and +0.2 to +0.9 eV for Co (at most 0.3%), and no other element was tested. A distance between such a line and another element's has that error too, and shifts between like compounds should be surer. On the molecules by which we chose the PAW files, r²SCAN's shifts differed on average from those of all-electron PySCF, whose whole core relaxes, by 0.18 eV for Si (7%; 6 molecules; 0.11 eV in the final-state part alone), 0.09 eV for Cl (3%; 7 molecules; 0.03 eV in the final-state part alone), 0.05 eV for C (1%; 10 molecules; 0.03 eV in the final-state part alone) and 0.09 eV for Ti (3%; 3 molecules; 0.10 eV in the final-state part alone). In tests on Al, Cu or Ru, a line moved by 0.02 eV on average and 0.07 at most with the holes twice as far apart, at the same coverage (6 holes, in PBEsol); by 0.01 eV on average and 0.02 at most with a finer k-mesh (6 holes, in PBEsol); by 0.04 eV on average and 0.14 at most with a cutoff of 600 eV and exact projectors (6 holes, in r²SCAN). At the top of a tall species the holes' distance moved one by 0.11 eV. No thicker slab of a metal was tested. No shift of a surface species from a free molecule was checked against measurements, and such a one also has the error of the face's vacuum level. The lines are for this coverage, and include the field of the species in the other cells. In three PBEsol tests outside metals, a quarter of the coverage moved a line by 0.14 to 0.37 eV, or 14 to 27% of the species' change to the vacuum level. A line also depends on its structure: bonds 0.02 Å shorter moved one molecule's Hf 4f by 0.22 eV.", "substrate": {"about": "Its own lines are of a hole in a supercell of 108 atoms of the bulk crystal, at the slab's calculated lattice. The scales' crystals have lattices of their own, so even a pure metal's line can differ a little from the one that sets its scale.", "binding_energy_eV": {"Ti 2p3/2": {"r²SCAN": 453.35, "RPBE": 453.39, "PBEsol": 453.36}, "Si 2p3/2": {"r²SCAN": 98.97, "RPBE": 99.08, "PBEsol": 99.16}}, "clean_face's_work_function_eV": {"r²SCAN": 3.76, "RPBE": 3.66, "PBEsol": 3.84}, "work_function_with_the_species_in_r²SCAN_eV": 3.08}, "lines": [{"line": "Si 2p3/2", "atom": "Si1", "which_is": "Si in SiMe3Cl, bonded to 3 C and Cl", "atoms_like_it_with_itself": 1, "bond_lengths_ang": {"C": [1.85, 1.86, 1.87], "Cl": [2.14]}, "height_over_the_clean_face's_outermost_heavy_atom_ang": 3.7, "binding_energy_eV": {"r²SCAN": 102.16, "RPBE": 102.0, "PBEsol": 101.97}, "shifts": [{"from": "the substrate's own line", "eV": {"r²SCAN": 3.19, "RPBE": 2.92, "PBEsol": 2.81}, "initial-state_part_in_r²SCAN_eV": 1.74, "final-state_part_in_r²SCAN_eV": 1.45}, {"from": "free SiMe3Cl's Si bonded to 3 C and Cl", "eV": {"r²SCAN": -0.99, "RPBE": -1.15, "PBEsol": -1.08}, "initial-state_part_in_r²SCAN_eV": 1.11, "final-state_part_in_r²SCAN_eV": -2.1}], "in_r²SCAN": {"bader_charge_without_and_with_the_hole_e": [2.78, 1.75], "species'_gain_of_bader_electrons_with_the_hole": 0.65, "correction_for_the_hole's_images_already_included_eV": -0.04}}, {"line": "Cl 2p3/2", "atom": "Cl2", "which_is": "Cl in SiMe3Cl, bonded to Si, and to Ti of the surface", "atoms_like_it_with_itself": 1, "bond_lengths_ang": {"Si": [2.14], "surface Ti": [2.66]}, "height_over_the_clean_face's_outermost_heavy_atom_ang": 2.7, "binding_energy_eV": {"r²SCAN": 200.79, "RPBE": 200.69, "PBEsol": 200.65}, "shifts": [{"from": "free SiMe3Cl's Cl bonded to Si", "eV": {"r²SCAN": -0.77, "RPBE": -0.91, "PBEsol": -0.83}, "initial-state_part_in_r²SCAN_eV": 1.46, "final-state_part_in_r²SCAN_eV": -2.23}], "in_r²SCAN": {"bader_charge_without_and_with_the_hole_e": [-0.79, -0.14], "species'_gain_of_bader_electrons_with_the_hole": 0.37, "correction_for_the_hole's_images_already_included_eV": -0.04}}, {"line": "C 1s", "atom": "C3", "which_is": "C in SiMe3Cl, bonded to 3 H and Si", "atoms_like_it_with_itself": 3, "bond_lengths_ang": {"H": [1.09, 1.09, 1.09], "Si": [1.86]}, "height_over_the_clean_face's_outermost_heavy_atom_ang": 5.4, "doubt": "The hole draws much of an electron from the slab, although it lies over 4 Å above the surface. That state may be weak in a spectrum, whose main line would then lie higher.", "binding_energy_eV": {"r²SCAN": 286.02, "RPBE": 285.83, "PBEsol": 285.87}, "shifts": [{"from": "free SiMe3Cl's C bonded to 3 H and Si", "eV": {"r²SCAN": -0.37, "RPBE": -0.62, "PBEsol": -0.48}, "initial-state_part_in_r²SCAN_eV": 0.89, "final-state_part_in_r²SCAN_eV": -1.26}], "in_r²SCAN": {"bader_charge_without_and_with_the_hole_e": [-0.75, -1.47], "species'_gain_of_bader_electrons_with_the_hole": 0.59, "range_of_the_like_atoms'_initial-state_shifts_from_this_one_eV": [-0.09, 0.15], "correction_for_the_hole's_images_already_included_eV": -0.06}}, {"line": "Ti 2p3/2", "atom": "Ti4", "which_is": "surface Ti bonded to 8 Si, and to Cl of the species", "atoms_like_it_with_itself": 1, "bond_lengths_ang": {"Si": "2.56 to 2.86", "species Cl": [2.66]}, "height_over_the_clean_face's_outermost_heavy_atom_ang": 0.0, "binding_energy_eV": {"r²SCAN": 453.92, "RPBE": 453.91, "PBEsol": 453.88}, "shifts": [{"from": "the substrate's own line", "eV": {"r²SCAN": 0.56, "RPBE": 0.52, "PBEsol": 0.52}, "initial-state_part_in_r²SCAN_eV": 0.94, "final-state_part_in_r²SCAN_eV": -0.38}], "in_r²SCAN": {"bader_charge_without_and_with_the_hole_e": [1.27, 0.87], "correction_for_the_hole's_images_already_included_eV": 0.0}}], "agreement_of_the_functionals": {"shifts_whose_sign_they_agree_on": 5, "shifts_whose_sign_they_disagree_on": 0, "their_mean_span": "0.19 eV, or 17% of the shifts' mean size"}, "clean_face's_top_atoms'_binding_energies_in_r²SCAN_eV": ["Si bonded to 2 Si and 4 Ti, 0.1 Å deep: 99.04", "Ti bonded to 8 Si, 0.1 Å deep: 453.74", "Ti bonded to 10 Si, 2.2 Å deep: 453.35", "Ti bonded to 10 Si, 2.1 Å deep: 453.68", "Si bonded to 2 Si and 5 Ti, 2.2 Å deep: 99.11"], "structure": {"about": "In Å, with z along the outward normal. The atoms with lines are numbered, and the rest of the species and the slab's nearest atoms follow.", "cell_ang": [[12.547, 0.0, 0.0], [-1.763, 12.492, 0.0], [0.0, 0.0, 23.0]], "atoms": ["Si1 0.00 0.00 0.00", "Cl2 1.29 1.31 -1.09", "C3 -0.09 0.83 1.66", "Ti4 1.61 1.27 -3.73", "C -1.69 -0.09 -0.79", "H -2.43 -0.33 -0.02", "H -1.98 0.85 -1.26", "H -1.71 -0.91 -1.52", "H -0.69 0.22 2.35", "H 0.90 0.96 2.09", "H -0.57 1.81 1.58", "C 0.85 -1.64 0.05", "H 1.81 -1.58 0.58", "H 0.22 -2.38 0.55", "H 1.04 -2.00 -0.97", "Ti -2.67 -0.35 -3.80", "Si 1.23 2.60 -5.89", "Si 2.16 -0.02 -5.93", "Si 2.53 -1.17 -3.82", "Si 3.52 3.22 -3.75", "Si -1.06 2.03 -3.86", "Si 4.39 0.85 -3.75", "Si 0.79 3.99 -3.73", "Si 0.01 -1.09 -3.87", "Si -1.84 -3.05 -3.73", "Ti -0.53 0.47 -5.86", "Ti 0.90 -3.49 -3.82", "Si -3.58 2.09 -3.80", "Ti 3.95 2.03 -5.96"]}, "run_times": ["the ground state of a slab in VASP, in PBEsol and then RPBE and then r²SCAN (110 atoms): 2,005 s on 16 vCPUs (AMD EPYC).", "a core hole of a slab in VASP, in PBEsol and then RPBE and then r²SCAN, 4 runs (110 atoms): 2,638 to 7,258 s each on 16 vCPUs (AMD EPYC, Intel Xeon)."]}